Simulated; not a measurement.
{"formula": "InAs", "space_group": "P6_3mc", "property": "point defect", "of": {"defect": "interstitial As"}, "method": {"name": "HSE06 supercell at one k-point, with the atoms held where r²SCAN+rVV10 left them after a search in PBEsol, and corrected for its size", "program": "VASP 6.6.1, with our DFT code for the band gap and the permittivities, and pydefect 0.10.1 for the correction", "known_error": "This sort of defect wasn't checked systematically, but donors' levels deeper than 0.1 eV were 0.3 eV from measured ones on average, and anion vacancies' 0.5 eV."}, "notes": ["A shallow level's depth isn't the hybrid's own, since the model takes its mass and permittivity from the study in r²SCAN."], "caution": "Some of these results are doubtful; see the notes after them.", "values": {"host_band_gap_eV": 0.47, "stable_charges": [1, 0], "transition_levels": [{"charges": "+1/0", "above_valence_band_eV": 0.47, "below_conduction_band_eV": 0.0, "kind": "shallow donor"}]}, "structure": {"cell": {"a": 4.291, "c": 7.054}, "sites": [["In", "2b", "1/3", "2/3", 0], ["As", "2b", "1/3", "2/3", 0.3743]], "relaxed_in": "r²SCAN+rVV10", "starting_structure": "a calculated one from the Open Quantum Materials Database"}, "ground_state": {"method": "r²SCAN+rVV10", "program": "our DFT code", "energy_above_hull_meV_per_atom": 7, "magnetic_order": "none"}, "notes_on_the_results": {"notes": ["Charges from +1 to −3 were calculated, in a supercell of 48 atoms whose images lie 11.1 Å apart. There, at one mean-value k-point, away from Γ, VASP relaxed 19 defect structures with PBEsol, and then, with r²SCAN+rVV10, the best at each charge that the defect held. A relaxation stops, often at its first step in the second functional, once it is predicted to gain under 4 meV more in the first or 8 meV in the second, and that gain is counted. One that runs out of steps may have up to 50 meV left. The size correction (after Kumagai and Oba) uses a static permittivity of 13.1 to 14.5 by axis, from our DFT code's perturbation theory with r²SCAN. That functional gives this crystal a direct gap of only 0.21 eV, so the permittivity is a rough one, from a coarse k-mesh that avoids the points of high symmetry.", "VASP then ran HSE06 on three of the defect's structures and on the perfect cell, with the atoms held. Those are the states that were stable in r²SCAN or might become so, and the hybrid hasn't tested any other charge. The valence-band top is the perfect cell's highest level, moved by r²SCAN's step from its k-point to the true top, and the gap of 0.5 eV is HSE06's by our DFT code.", "As the Fermi level rises through the gap, the defect's charge goes from +1 to 0. (+1/0) is shallow: no deeper state of its electron was found, and a hydrogen-like model with a calculated band mass of 0.049 free-electron masses binds it by under 0.01 eV. No negative state was found to be stable in the gap (though the crossing (+1/−1) lies only 0.27 eV inside the conduction band).", "Counting from the valence-band top, the study from r²SCAN+rVV10's energies, in the same gap, has (+1/0) at 0.37 eV.", "At a charge of +1, it has 2 As at 2.46 to 2.69 Å and 2 In at 2.64 to 2.89 Å, and one As atom has moved 1.1 Å off its site.", "With so narrow a gap in r²SCAN the bands are far from parabolic, so the band mass is rough, and so is a shallow level's depth. Only the nearest neighbours are listed, so longer bonds may be left out.", "The remaining notes are on the crystal's structure and ground state.", "The crystal lies 7 meV per atom above another structure of this formula, a measured one (COD 1537448) in space group F-43m.", "In r²SCAN+rVV10, a gap as narrow as this crystal's is often half the real one, or less."]}, "run_times": {"this_property": ["Our DFT code, r²SCAN single point, 2 runs (4 atoms): 6 s (108 k-points) and 10 s (486 k-points) on 4 vCPUs (Intel Xeon).", "Our DFT code, r²SCAN single point with band energies, 3 runs (4 atoms): from 6 s (245 k-points, bands at 3 k-points) to 14 s (245 k-points, bands at 112 k-points) on 4 vCPUs, summing to 28 s.", "Our DFT code, HSE06 single point (4 atoms, 196 k-points): 16 s on 16 vCPUs (AMD EPYC).", "Our DFT code, HSE06 single point with band energies (4 atoms, 196 k-points, bands at 3 k-points): 43 s on 16 vCPUs (AMD EPYC).", "Our DFT code, r²SCAN DFPT permittivity and Born charges with their ground state (4 atoms, 75 k-points): 95 s on 4 vCPUs (AMD EPYC).", "Our DFT code, r²SCAN DFPT Γ-point phonons with their ground state (4 atoms, 75 k-points): 3.8 min on 4 vCPUs (AMD EPYC).", "pydefect, finite-size charge corrections, 23 runs: 2 to 3 s each on 4 vCPUs, summing to 48 s.", "Its runs, timed or not, include those on the perfect crystal, and the semilocal search for the defect's structures."]}}